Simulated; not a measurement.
{"formula": "Y2C", "space_group": "Cmcm", "property": "plasma frequency and Fermi velocity", "method": {"name": "r²SCAN", "program": "The DFT code and BoltzTraP2 26.3.1", "known_error": "In our tests on 28 metals, its plasma frequencies missed the measured ones by 13% in the median and were mostly too high, most of all in the magnets Fe and FeSn, at 1.7 and 2.6 times the measured."}, "notes": ["BoltzTraP2 interpolated the bands from 268 irreducible k-points. The sums over the Fermi surface are at 300 K, without spin–orbit coupling. The plasma frequency is Drude's, unscreened. All electrons are taken to have one mean free path λ, which isn't calculated. Correlations that make electrons heavier are left out.", "These are the figures of the magnetic order that is given, and can change much with that order.", "The remaining notes are on the crystal's structure and ground state.", "r²SCAN can give a metal moments that are too large, or that the real one lacks, and can choose the wrong order."], "values": {"plasma_frequency_eV": 1.83, "rms_fermi_velocity_1e5_m_per_s": 2.71, "resistivity_times_mean_free_path_1e-16_ohm_m2": 42.0, "lowest_plasma_frequency_eV": 1.38, "highest_plasma_frequency_eV": 2.03, "resistivity_times_mean_free_path_along_best_axis_1e-16_ohm_m2": 34.1, "resistivity_times_mean_free_path_along_worst_axis_1e-16_ohm_m2": 72.8, "spin_polarisation_of_current_percent": -22}, "structure": {"cell": {"a": 3.572, "b": 15.439, "c": 5.138}, "sites": [["Y", "4c", 0, 0.0828, 0.25], ["Y", "4c", 0, 0.3, 0.25], ["C", "4c", 0, 0.6871, 0.25]], "relaxed_in": "r²SCAN", "starting_structure": "a calculated one from the Alexandria database"}, "ground_state": {"method": "r²SCAN", "program": "dft", "energy_above_hull_meV_per_atom": 84, "magnetic_order": "ferromagnetic", "kind_of_order_is_decided_in_this_method": false}, "notes_on_the_results": {"notes": ["The plasma frequency is 2.03 eV along a, 2.00 along c and 1.38 along b, with a root mean square of 1.83.", "The resistivity times λ is 34.1 × 10⁻¹⁶ Ω m² along a, 35.3 along c and 72.8 along b, with a harmonic mean of 42.0.", "The mean plasma frequency is 1.15 eV for the majority spin and 1.43 eV for the minority spin, which add in squares. In these sums the two spins have 0.18 and 0.23 states per eV and atom, with root-mean-square velocities of 2.55 and 2.83 × 10⁵ m/s. With one relaxation time, the current's spin polarisation is 22%, in favour of the minority spin.", "The remaining notes are on the crystal's structure and ground state.", "The crystal lies 84 meV per atom above another structure of this formula, a measured one (COD 1531888) in space group R-3m."]}, "run_times": {"this_property": ["r²SCAN single point with band energies, 3 runs (6 atoms, 756 k-points, spin-polarised): from 14 s (bands at 108 k-points) to 23 s (bands at 320 k-points) on 16 vCPUs (AMD EPYC), summing to 56 s.", "BoltzTraP2, band interpolation and Boltzmann transport, 2 runs (6 atoms): 5 s (9 bands, 108 irreducible k-points) and 5 s (10 bands, 268 irreducible k-points) on 4 vCPUs (AMD EPYC).", "Together these used 16 vCPU-minutes."]}}